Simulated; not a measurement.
{"formula": "NiCo2S4", "space_group": "Fd-3m", "property": "electron–phonon coupling and superconductivity", "method": {"name": "Harmonic phonons and their coupling to the electrons by linear response in r²SCAN, without spin–orbit coupling, and then the isotropic Eliashberg equations, with an assumed μ* of 0.13, the conventional value (arXiv:cond-mat/9604124), which we take at the phonons' root mean square energy", "program": "dft", "known_error": "In our tests on 39 superconductors it gave 0.3 to 5.5 times the measured transition temperature, and typically 1.3 times, on 20 its λ was typically 1.5 times the value inferred from experiment, and a few metals that hardly superconduct, or don't, got transitions of up to 12 K."}, "notes": ["The mesh of phonons stands for a supercell 13 Å wide. The electrons' smearing of 0.4 eV, with which the phonons were calculated, can hide a weak charge-density wave. For the sums over the Fermi surface, the phonons and their coupling were interpolated onto a much denser mesh.", "The anisotropic transition temperature is from equations that let the gap vary over the Fermi surface, and follow the density of states away from the Fermi level.", "A transition temperature of zero means that none was found down to 0.1 K."], "values": {"electron_phonon_coupling_lambda": 0.34, "lambda_by_the_element_that_moves": {"Ni": 0.05, "Co": 0.11, "S": 0.18}, "three_lowest_branches_share_of_lambda_percent": 19, "most_strongly_coupled_share_of_the_zone_that_gives_half_of_lambda_percent": 46, "superconducting_temperature_K": 0.0, "superconducting_temperature_at_other_mu_star_K": {"0.10": 0.36, "0.16": 0}, "superconducting_temperature_anisotropic_K": 0.11, "sommerfeld_coefficient_with_phonon_enhancement_mJ_per_K2_per_mol_of_formula_units": 10, "states_of_both_spins_at_fermi_level_per_eV_per_atom": 0.47, "plasma_energy_eV": 2.7, "root_mean_square_fermi_speed_1e6_m_per_s": 0.3, "coupling_weighted_logarithmic_mean_phonon_energy_meV": 25, "coupling_weighted_root_mean_square_phonon_energy_meV": 31, "lambda_times_mean_square_phonon_energy_meV2": 320, "phonon_energy_below_which_half_of_lambda_lies_meV": 29, "highest_phonon_energy_meV": 51}, "structure": {"origin_choice": 2, "cell": {"a": 9.299}, "sites": [["Ni", "8a", 0.125, 0.125, 0.125], ["Co", "16d", 0.5, 0.5, 0.5], ["S", "32e", 0.259, 0.259, 0.259]], "relaxed_in": "r²SCAN", "starting_structure": "a calculated one from the Materials Project"}, "ground_state": {"method": "r²SCAN", "program": "dft", "energy_above_hull_meV_per_atom": 0, "magnetic_order": "none"}, "notes_on_the_results": {"notes": ["With an eighth of the points on the mesh for the Fermi surface, λ comes out 17% lower. That is usually mostly the coarser mesh's own error, and no error bar. The full mesh's density of states is within 3% of the converged one. The phonons' own mesh wasn't refined."]}, "run_times": {"this_property": ["r²SCAN single point, 2 runs (14 atoms): 7 s (4×4×4 k-mesh) and 10 s (432 k-points) on 4 vCPUs (Intel Xeon 6975P-C).", "r²SCAN relaxation (14 atoms, 6×6×6 k-mesh, 2 steps): 9 s on 4 vCPUs (Intel Xeon 6975P-C).", "r²SCAN DFPT electron–phonon coupling with its ground state, Boltzmann resistivity and Eliashberg equations (14 atoms, 6×6×6 k-mesh, 2×2×2 q-mesh, 14×14×14 fine k- and q-mesh): 25 min on 60 vCPUs (AMD EPYC).", "Together these used 25 vCPU-hours."]}}